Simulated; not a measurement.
{"material": "amorphous Al₇₇Si₂₃ oxide", "family": "silicate glasses and oxynitrides", "design": {"base": "Al", "second": "Si", "second_percent": 23, "third": null, "third_percent": 0, "fourth": null, "fourth_percent": 0, "nitrogen": 0}, "nominal_atomic_percent": {"Al": 29.45, "O": 61.76, "Si": 8.8}, "method": "One cell of this glass, which learned potentials quenched from the melt and DFT then relaxed. One cell's values scatter about the glass's. Springs kept the hot anions from pairing. So fast a quench leaves more disorder than a real glass has, and the composition may really crystallise or unmix. VASP then calculated the cells in r²SCAN+rVV10 at one k-point, without spin. A learned potential proposes how the ions follow a strain or a field, and directions in which it slides are pinned. That can leave one cell's modulus a fifth too high. The moduli are Voigt's averages, an upper bound. Neighbours are counted within 1.32 times the cation's usual distance to its three nearest anions, and their means are over the cations. The mean bond length averages each kind of bond's median. The formation energy is from the elements' crystals and molecules, with no correction. The electrons' responses are plain r²SCAN's. The spectrum is of independent electrons on a finer mesh, with the empty bands raised by HSE06's shift. Tauc's line is fitted where α is 30,000 to 200,000 per cm, and no gap is given where it ends well below the cells' lowest transitions. The index is at 633 nm, from ε∞ in a finite field, with that spectrum's dispersion.", "check_against_measurements": {"summary": "Against measurements on dense films and bulk glasses of oxides and oxynitrides, this method's mean error, and its root-mean-square error in a change, were: density 1% low and 5% (45 cases); Young's modulus 18% low and 21% (29 cases); index 1% high and 3% (34 cases); dielectric constant κ 3% low and 37% (76 cases); Tauc gap 13% low and 23% (31 cases, and 1 with no value). Over amorphous materials of all sorts, they were 1% high and 2% for 50 bond lengths, and 1% high and 13% for 53 coordination numbers. No formation energy or thermal conductivity was compared.", "properties": {"density": {"bar": "met", "least_change_taken_as_resolved": "12%"}, "Young's modulus": {"bar": "missed, with an error in a change of 21% (23% among films), against a bar of 11% and 64% for predicting no change", "least_change_taken_as_resolved": "26%"}, "refractive index": {"bar": "missed, with an error in a change of 4.1% among films, against a bar of 3.5% and 19% for predicting no change", "least_change_taken_as_resolved": "7%"}, "dielectric constant κ": {"bar": "missed, with an error in a change of 37% (45% among films), against a bar of 15% and 90% for predicting no change", "least_change_taken_as_resolved": "45%"}, "Tauc gap": {"bar": "missed, with an error in a change of 23%, against a bar of 9% and 39% for predicting no change", "least_change_taken_as_resolved": "26%"}, "mean bond length": {"bar": "missed, with an error in a change of 2.7% among films, against a bar of 2% and 22% for predicting no change", "least_change_taken_as_resolved": "4%"}, "mean coordination number": {"bar": "missed, with an error in a change of 13% (15% among films), against a bar of 10% and 69% for predicting no change", "least_change_taken_as_resolved": "17%"}}}, "atoms_in_the_cell": {"Al": 30, "O": 63, "Si": 9}, "density_g_per_cm3": 3.003, "youngs_modulus_gpa": 136.655, "mean_coordination": 4.538, "mean_bond_length_angstrom": 1.784, "formation_energy_ev_per_atom": -3.147, "bulk_modulus_gpa": 105.902, "shear_modulus_gpa": 53.176, "failures": [], "structure_from_the_learned_potential": {"cubic_cell_side_angstrom": 10.475, "positions_angstrom": {"Al": [[1.744, 2.615, 4.186], [3.639, 4.209, 2.526], [3.674, 3.09, 0.131], [6.455, 0.139, 4.549], [2.516, 5.16, 6.148], [5.069, 2.157, 7.905], [8.308, 3.033, 0.589], [9.196, 9.277, 3.979], [4.969, 6.522, 0.929], [5.721, 1.634, 1.754], [8.967, 1.874, 3.086], [0.778, 0.267, 4.979], [7.155, 7.587, 3.208], [1.721, 0.568, 0.176], [1.755, 8.626, 2.631], [8.154, 3.106, 8.215], [5.228, 4.709, 8.494], [0.915, 3.508, 1.181], [2.017, 6.11, 0.656], [10.064, 6.982, 1.999], [6.545, 5.809, 5.489], [0.923, 5.438, 4.011], [5.074, 9.679, 6.865], [7.937, 2.974, 5.451], [8.273, 0.115, 9.597], [3.852, 10.332, 3.878], [9.385, 5.832, 6.552], [2.805, 8.657, 10.333], [9.522, 5.628, 9.852], [7.628, 7.927, 0.139]], "O": [[7.44, 5.879, 3.835], [1.763, 3.813, 2.782], [3.873, 3.409, 4.116], [4.928, 1.046, 0.241], [8.698, 9.346, 0.377], [4.822, 2.003, 6.184], [9.051, 6.805, 0.571], [8.113, 1.846, 9.618], [6.297, 3.987, 5.249], [0.556, 5.048, 0.277], [0.142, 1.774, 4.172], [6.449, 7.475, 1.496], [8.713, 4.137, 9.57], [0.32, 8.609, 1.501], [10.13, 6.215, 8.223], [3.386, 9.211, 7.114], [8.69, 3.563, 3.952], [8.499, 1.9, 6.853], [6.747, 9.711, 9.891], [2.081, 2.269, 0.391], [2.432, 9.808, 1.283], [8.558, 4.27, 6.698], [3.365, 7.27, 0.856], [7.304, 9.174, 3.962], [8.913, 10.086, 8.092], [8.946, 7.794, 3.054], [1.396, 6.709, 2.431], [9.305, 0.077, 2.655], [0.009, 0.53, 0.307], [4.387, 5.887, 2.659], [5.949, 8.391, 7.554], [4.068, 4.435, 6.53], [0.091, 6.181, 5.374], [1.341, 0.407, 6.647], [4.678, 3.08, 1.615], [4.414, 8.94, 9.865], [2.979, 4.628, 0.804], [9.918, 5.385, 2.85], [1.57, 7.322, 9.765], [2.077, 10.071, 9.209], [4.901, 9.918, 5.157], [4.073, 3.241, 8.922], [0.715, 9.245, 3.973], [7.892, 6.87, 6.366], [5.257, 5.56, 10.004], [5.971, 5.831, 7.296], [9.447, 10.171, 5.503], [2.469, 0.912, 4.162], [6.378, 3.314, 8.133], [5.085, 0.463, 8.259], [5.42, 7.025, 4.678], [5.264, 0.586, 3.07], [9.841, 2.762, 1.57], [7.448, 1.888, 1.723], [1.49, 4.033, 5.254], [7.745, 4.488, 1.569], [7.621, 1.5, 4.382], [7.631, 7.056, 9.084], [2.187, 5.967, 7.619], [2.768, 6.188, 4.678], [0.948, 8.416, 7.493], [6.91, 10.432, 6.333], [3.419, 8.473, 3.45]], "Si": [[8.387, 4.811, 2.98], [1.133, 7.0, 8.201], [5.256, 10.253, 9.75], [4.758, 3.417, 5.457], [6.872, 7.161, 7.69], [9.874, 9.913, 1.285], [8.453, 0.235, 6.702], [3.989, 6.956, 3.914], [1.957, 9.719, 7.549]]}}, "structure_relaxed_by_dft": {"cubic_cell_side_angstrom": 10.461, "positions_angstrom": {"Al": [[1.734, 2.614, 4.187], [3.645, 4.208, 2.528], [3.639, 3.14, 0.122], [6.437, 0.142, 4.536], [2.514, 5.16, 6.148], [5.058, 2.139, 7.912], [8.297, 3.015, 0.584], [9.18, 9.261, 3.974], [4.943, 6.538, 0.91], [5.712, 1.628, 1.742], [8.95, 1.869, 3.081], [0.773, 0.27, 4.976], [7.133, 7.582, 3.205], [1.727, 0.591, 0.174], [1.757, 8.608, 2.635], [8.133, 3.102, 8.205], [5.187, 4.712, 8.442], [0.897, 3.517, 1.188], [1.997, 6.119, 0.669], [10.044, 6.967, 1.999], [6.554, 5.802, 5.465], [0.925, 5.422, 3.999], [5.085, 9.666, 6.846], [7.926, 2.97, 5.446], [8.268, 0.1, 9.591], [3.841, 10.325, 3.864], [9.386, 5.822, 6.546], [2.795, 8.657, 10.333], [9.488, 5.629, 9.834], [7.611, 7.922, 0.125]], "O": [[7.432, 5.867, 3.817], [1.758, 3.816, 2.787], [3.881, 3.413, 4.111], [4.96, 0.987, 0.251], [8.678, 9.338, 0.403], [4.817, 1.995, 6.186], [9.03, 6.802, 0.575], [8.083, 1.829, 9.605], [6.295, 3.982, 5.24], [0.543, 5.057, 0.284], [0.132, 1.777, 4.174], [6.427, 7.475, 1.487], [8.715, 4.116, 9.558], [0.33, 8.587, 1.499], [10.123, 6.203, 8.215], [3.391, 9.205, 7.104], [8.67, 3.552, 3.941], [8.478, 1.894, 6.848], [6.756, 9.632, 9.844], [2.063, 2.297, 0.387], [2.427, 9.82, 1.293], [8.551, 4.265, 6.692], [3.336, 7.287, 0.898], [7.294, 9.175, 3.944], [8.907, 10.061, 8.083], [8.934, 7.777, 3.059], [1.384, 6.693, 2.457], [9.311, 0.078, 2.658], [0.014, 0.522, 0.29], [4.392, 5.882, 2.651], [5.935, 8.361, 7.535], [4.072, 4.432, 6.543], [0.107, 6.168, 5.368], [1.335, 0.42, 6.644], [4.658, 3.066, 1.592], [4.409, 8.885, 9.846], [2.969, 4.651, 0.82], [9.903, 5.367, 2.841], [1.572, 7.326, 9.759], [2.094, 10.076, 9.199], [4.885, 9.902, 5.142], [4.053, 3.23, 8.908], [0.721, 9.236, 3.972], [7.902, 6.866, 6.346], [5.203, 5.579, 9.954], [5.982, 5.817, 7.263], [9.435, 10.154, 5.497], [2.464, 0.924, 4.16], [6.357, 3.314, 8.124], [5.095, 0.442, 8.252], [5.442, 7.032, 4.652], [5.251, 0.602, 3.071], [9.823, 2.754, 1.574], [7.442, 1.879, 1.731], [1.5, 4.021, 5.259], [7.724, 4.471, 1.551], [7.606, 1.497, 4.385], [7.639, 7.019, 9.066], [2.197, 5.965, 7.621], [2.791, 6.176, 4.679], [0.947, 8.416, 7.49], [6.893, 10.405, 6.327], [3.419, 8.465, 3.446]], "Si": [[8.369, 4.795, 2.963], [1.133, 6.997, 8.197], [5.265, 10.194, 9.732], [4.757, 3.411, 5.458], [6.876, 7.146, 7.67], [9.874, 9.899, 1.285], [8.437, 0.228, 6.695], [4.0, 6.953, 3.906], [1.963, 9.715, 7.54]]}}, "run_times": ["melt and quench on the learned potential PET-MAD-S 1.6 (with VASP's single points, to correct its pressure), 3 runs (102 atoms): 2,771 to 3,004 s each on 4 vCPUs (Intel Xeon).", "r²SCAN+rVV10 relaxation in VASP, 6 runs (102 atoms): 172 to 324 s each on 16 vCPUs (AMD EPYC, Intel Xeon).", "r²SCAN response to a field in VASP, 4 runs (102 atoms): 372 to 565 s each on 16 vCPUs (AMD EPYC, Intel Xeon).", "r²SCAN+rVV10 force constants in VASP, 4 runs (102 atoms): 400 to 535 s each on 16 vCPUs (AMD EPYC, Intel Xeon).", "r²SCAN+rVV10 elastic constants in VASP, 6 runs (102 atoms): 483 to 1,765 s each on 16 vCPUs (AMD EPYC, Intel Xeon).", "HSE06 levels in VASP, 4 runs (102 atoms): 85 to 141 s each on 16 vCPUs (AMD EPYC, Intel Xeon).", "r²SCAN optical spectrum in VASP, 4 runs (102 atoms): 399 to 533 s each on 16 vCPUs (AMD EPYC, Intel Xeon).", "melt and quench on the learned potential PET-MAD-S 1.6, 3 runs (102 atoms): 2,827 to 3,025 s each on 4 vCPUs (Intel Xeon)."]}